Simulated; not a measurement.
{"formula": "ZnAl2GeN4", "space_group": "I-42m", "property": "lattice thermal conductivity", "of": {"temperature_K": 600}, "method": {"name": "the phonons' Boltzmann equation with three-phonon, four-phonon and isotope scattering, and wave-like tunnelling between branches, on forces from r²SCAN", "program": "The DFT code, phono3py 4.13 and FourPhonon 1.3, with our own scripts for the force constants", "known_error": "In our test of r²SCAN near 300 K on 44 crystals that are bonded in three dimensions, it lay typically 13% above single crystals' measured values and 50% above polycrystals', and one in ten was off by a factor of 2."}, "notes": ["The crystal is taken as perfectly ordered, and any mixing of its elements on one kind of site, as in a solid solution, would usually lower the conductivity, and greatly if their masses differ widely.", "The conductivity is a mean over directions, for the perfect lattice as it is at 0 K, whether or not that survives to this temperature.", "The force constants were fitted to the forces in 140 randomly displaced supercells, with Born charges found by perturbation theory with r²SCAN.", "The strongest bonds set the cubic forces' share, which says little of a loosely held atom.", "The carriers' medians are weighted by the heat that each mode carries, and that of the free path needn't be the product of the other two. These medians follow whichever modes still carry the heat, so more scattering can raise them.", "Branches are counted from the lowest at each wavevector.", "The phonons' mesh has 1,210 wavevectors, and a listed mode's share of the heat is that of all its equivalent wavevectors together. The modes nearest Γ also stand for the longer waves that the mesh misses, so their shares, and those of the lowest frequencies, depend on the mesh.", "Tunnelling between branches is in the conductivity, and is left out of the shares of the heat and of the medians.", "The grains' walls are taken to scatter every phonon. The values by axis within one grain have the bulk crystal's tunnelling.", "Wavevectors q are in the reciprocal axes of the conventional cell.", "The remaining notes are on the crystal's structure and ground state.", "The gap in r²SCAN is typically 20 to 30% too narrow, by our tests."], "values": {"conductivity_W_per_m_K": 33, "conductivity_by_axis_W_per_m_K": {"a": 34, "b": 34, "c": 30}, "isotopically_pure_conductivity_W_per_m_K": 34, "conductivity_in_100_nm_grains_W_per_m_K": 16, "conductivity_by_axis_within_one_100_nm_grain_W_per_m_K": {"a": 18, "b": 18, "c": 12}, "frequency_below_which_heat_is_carried_in_100_nm_grains_cm-1": {"50%": 134, "90%": 335}, "percent_of_heat_by_the_lowest_three_branches_in_100_nm_grains": 62, "lattice_thermal_diffusivity_mm2_per_s": 9.7, "isochoric_heat_capacity_MJ_per_m3_K": 3.37, "heat_carriers": {"median_free_path_nm": 120, "median_speed_km_per_s": 4.8, "median_lifetime_ps": 23, "percent_of_heat_capacity_that_carries_half_the_heat": 0.87}, "frequency_below_which_heat_is_carried_cm-1": {"50%": 100, "90%": 295}, "percent_of_heat_by_frequency_cm-1": {"0 to 50": 13, "50 to 100": 36, "100 to 150": 28, "150 to 200": 3, "200 to 250": 3, "250 to 300": 7, "300 to 350": 6, "over 350": 4}, "percent_of_heat_by_branch": {"1": 34, "2": 25, "3": 21, "4": 1, "5": 1, "6": 1, "7 to 24": 17}, "modes_that_carry_the_most_heat": [{"branch": 3, "at": "q = (1/11, 0, 1/5)", "equivalent_wavevectors": 8, "frequency_cm-1": 90, "speed_km_per_s": 8.3, "lifetime_ps": 40, "percent_of_heat": 4.3}, {"branch": 3, "at": "q = (1/11, 0, 0)", "equivalent_wavevectors": 4, "frequency_cm-1": 53, "speed_km_per_s": 7.7, "lifetime_ps": 86, "percent_of_heat": 4.3}, {"branch": 2, "at": "q = (1/11, 0, 0)", "equivalent_wavevectors": 4, "frequency_cm-1": 40, "speed_km_per_s": 5.8, "lifetime_ps": 120, "percent_of_heat": 3.3}, {"branch": 1, "at": "q = (1/11, 0, 0)", "equivalent_wavevectors": 4, "frequency_cm-1": 37, "speed_km_per_s": 5.5, "lifetime_ps": 96, "percent_of_heat": 2.4}, {"branch": 1, "at": "q = (1/11, 0, 1/5)", "equivalent_wavevectors": 8, "frequency_cm-1": 38, "speed_km_per_s": 3.8, "lifetime_ps": 100, "percent_of_heat": 2.3}, {"branch": 3, "at": "q = (0, 0, 1/5)", "equivalent_wavevectors": 2, "frequency_cm-1": 59, "speed_km_per_s": 7.6, "lifetime_ps": 76, "percent_of_heat": 2.2}, {"branch": 2, "at": "q = (1/11, 1/11, 1/5)", "equivalent_wavevectors": 8, "frequency_cm-1": 55, "speed_km_per_s": 4.8, "lifetime_ps": 66, "percent_of_heat": 2.0}, {"branch": 3, "at": "q = (1/11, 1/11, 0)", "equivalent_wavevectors": 4, "frequency_cm-1": 84, "speed_km_per_s": 8.2, "lifetime_ps": 40, "percent_of_heat": 2.0}], "heat_capacity_weighted_anharmonic_linewidth_percent_of_frequency": 1.0, "cubic_forces_at_classical_thermal_displacements_percent_of_harmonic": 19, "four_phonon_percent_of_heat_carrying_phonons_scattering": 6, "tunnelling_percent_of_conductivity": 1}, "structure": {"cell": {"a": 4.462, "c": 8.725}, "sites": [["Zn", "2a", 0, 0, 0], ["Al", "4d", 0, 0.5, 0.25], ["Ge", "2b", 0, 0, 0.5], ["N", "8i", 0.2334, 0.2334, 0.3693]], "relaxed_in": "r²SCAN", "starting_structure": "a calculated one from the Alexandria database"}, "ground_state": {"method": "r²SCAN", "program": "dft", "energy_above_hull_meV_per_atom": 9, "magnetic_order": "none"}, "notes_on_the_results": {"notes": ["The conductivity would be 6% higher without four-phonon scattering, and 1% lower in the relaxation-time approximation.", "Our own correction for the longest sound waves, which phono3py's mesh samples poorly, gives 13% of the conductivity.", "By the fitted force constants, the lowest optical mode at Γ is 193 cm⁻¹, moving the atoms mostly along c, with 66% of its kinetic energy on Zn and 28% on Ge; and the lowest mode of the waves that double the cell, at q = (1/2, 1/2, 0), is 143 cm⁻¹, moving the atoms mostly perpendicular to c, with 64% of its kinetic energy on Zn and 26% on Ge.", "A separate calculation of its harmonic spectrum, by frozen waves, found no imaginary mode at its own wavevectors."]}, "run_times": {"this_property": ["Drawing of randomly displaced supercells: 1 s on 4 vCPUs (Intel Xeon).", "r²SCAN single point, 144 runs: from 5 s (24 atoms, 9 k-points) to 20 s (40 atoms, 16 k-points) on 4 vCPUs (AMD EPYC), summing to 27 min.", "r²SCAN DFPT permittivity and Born charges with their ground state (8 atoms, 5×5×5 k-mesh, further k-points of its own for the field's response): 11 s on 4 vCPUs (Intel Xeon Platinum 8375C).", "phono3py and FourPhonon, phonon Boltzmann transport with three-phonon scattering and randomly sampled four-phonon processes, after a fit of force constants to given forces (8 atoms, 1,210 three-phonon q-points): 2.9 min on 16 vCPUs (AMD EPYC).", "Together these used 2.6 vCPU-hours."]}}